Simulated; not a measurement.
{"formula": "GaPSeS3", "space_group": "P1", "property": "point defect", "of": {"defect": "Se on Ga's site"}, "method": {"name": "HSE06 supercell at one k-point, with the atoms held where r²SCAN left them after a search in PBEsol, and corrected for its size", "program": "VASP 6.6.1, with our DFT code for the band gap and the permittivities, and pydefect 0.10.1 for the correction"}, "notes": ["Charges from +3 to −1 were calculated, in a supercell of 48 atoms whose images lie 11.2 Å apart. There, at one mean-value k-point, away from Γ, VASP relaxed 20 defect structures with PBEsol, and then, with r²SCAN, the best at each charge that the defect held. A relaxation stops, often at its first step in the second functional, once it is predicted to gain under 4 meV more in the first or 8 meV in the second, and that gain is counted. One that runs out of steps may have up to 50 meV left. The size correction (after Kumagai and Oba) uses a static permittivity of 7.6 to 9.2 by axis.", "VASP then ran HSE06 on six of the defect's structures and on the perfect cell, with the atoms held. Those are the states that were stable in r²SCAN or might become so, and the hybrid hasn't tested any other charge. The valence-band top is the perfect cell's highest level, moved by r²SCAN's step from its k-point to the true top, and the gap of 3.1 eV is HSE06's by our DFT code.", "Only the nearest neighbours are listed, so longer bonds may be left out.", "The remaining notes are on the crystal's structure and ground state.", "The gap in r²SCAN is typically 20 to 30% too narrow, by our tests."], "caution": "Some of these results are doubtful; see the notes after them.", "structure": {"cell": {"a": 5.611, "b": 5.718, "c": 5.937, "alpha": 117.49, "beta": 118.06, "gamma": 90.1}, "sites": [["Ga", "1a", 0, 0, 0], ["P", "1a", 0.2567, 0.7616, 0.5057], ["Se", "1a", 0.8854, 0.4092, 0.2509], ["S", "1a", 0.1543, 0.0935, 0.7446], ["S", "1a", 0.3552, 0.8577, 0.2605], ["S", "1a", 0.5937, 0.6569, 0.7444]], "relaxed_in": "r²SCAN", "starting_structure": "a calculated one from the Open Quantum Materials Database"}, "values": {"host_band_gap_eV": 3.14, "stable_charges": [2, 1, 0, -1], "transition_levels": [{"charges": "+2/+1", "above_valence_band_eV": 0.0, "below_conduction_band_eV": 3.13}, {"charges": "+1/0", "above_valence_band_eV": 0.96, "below_conduction_band_eV": 2.18}, {"charges": "0/-1", "above_valence_band_eV": 1.38, "below_conduction_band_eV": 1.75}]}, "ground_state": {"method": "r²SCAN", "program": "our DFT code", "energy_above_hull_meV_per_atom": 3, "magnetic_order": "none"}, "notes_on_the_results": {"notes": ["As the Fermi level rises through the gap, the defect's charge goes from +2 to +1, then 0, then −1. (+2/+1) lies 0.00 eV above the valence-band top and 3.13 eV below the conduction-band bottom. (+1/0) lies 0.96 eV above the valence-band top and 2.18 eV below the conduction-band bottom. (0/−1) lies 1.38 eV above the valence-band top and 1.75 eV below the conduction-band bottom.", "Counting from the valence-band top, the study from r²SCAN's energies, in the same gap, has (+1/0) at 0.99 eV; (0/−1) at 1.51 eV.", "At a charge of +2, with one unpaired electron and 56% of the atoms' spin on one S, it has 1 S at 2.23 Å and 1 Se at 2.38 Å, where Ga had 3 S at 2.31 Å and 1 Se at 2.41 Å (of which 2 S are now 2.87 to 2.95 Å away), and one S atom has moved 0.8 Å away from the defect's site, and one S and one Se have formed a bond of 2.37 Å. At a charge of +1, it has 3 S at 2.40 to 2.64 Å and 1 Se at 2.44 Å, where Ga had 3 S at 2.31 Å and 1 Se at 2.41 Å, and lies 0.4 Å off the site. At a charge of 0, with one unpaired electron and 79% of the atoms' spin on one Se and one S, it has 3 S at 2.43 to 2.92 Å and 1 Se at 2.44 Å, where Ga had 3 S at 2.31 Å and 1 Se at 2.41 Å, and lies 0.5 Å off the site. At a charge of −1, it has 1 S at 2.21 Å and 1 Se at 2.43 Å, where Ga had 3 S at 2.31 Å and 1 Se at 2.41 Å (of which 2 S are now 2.74 to 3.41 Å away), and lies 0.9 Å off the site, and one S atom has moved 1.0 Å away from the defect's site.", "That near the valence-band top, and at so high a charge, (+2/+1) may not lie in the gap at all, given the error of the correction for the cell's size.", "HSE06 often makes so wide a gap too narrow, by a few tenths of an eV or, in the widest, by over 2 eV, so levels may lie further from one edge or both than is given, and one just inside the true gap may be missed."], "on_the_method": {"known_error": "This sort of defect wasn't checked systematically, but donors' levels deeper than 0.1 eV were 0.3 eV from measured ones on average, and anion vacancies' 0.5 eV."}}, "run_times": {"this_property": ["Our DFT code, r²SCAN single point (6 atoms, 4×4×4 k-mesh): 14 s on 4 vCPUs (Intel Xeon).", "Our DFT code, HSE06 single point with band energies (6 atoms, 4×4×4 k-mesh, bands at 2 k-points): 35 s on 16 vCPUs (AMD EPYC).", "Our DFT code, r²SCAN single point with band energies (6 atoms, 5×5×5 k-mesh, bands at 4 k-points): 23 s on 4 vCPUs (Intel Xeon).", "Our DFT code, r²SCAN DFPT Γ-point phonons, permittivity and Born charges with their ground state (6 atoms, 120 k-points, further k-points of its own for the field's response): 30 s on 16 vCPUs (AMD EPYC).", "pydefect, finite-size charge corrections, 33 runs: 2 to 4 s each on 4 vCPUs, summing to 96 s.", "Its runs, timed or not, include those on the perfect crystal, and the semilocal search for the defect's structures."]}}